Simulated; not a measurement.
{"formula": "In2GeS4", "space_group": "Pnma", "property": "band gap under pressure", "method": {"name": "r²SCAN, from cells of slightly less and more volume with the shape and atoms relaxed, at 0 K", "program": "dft", "known_error": "In our tests of r²SCAN on nine mostly stiff crystals without moments, the gap's dE/d ln V was on average 1.0 eV from the measured one and its dE/dP 7 meV per GPa, though a soft crystal's error per GPa can be many times that."}, "values": {"gap_slope_with_pressure_meV_per_GPa": 95.4, "gap_slope_with_log_volume_eV": -4.09, "least_direct_gap_slope_with_log_volume_eV": -4.09, "hydrostatic_bulk_modulus_GPa": 42.9}, "structure": {"cell": {"a": 12.707, "b": 3.891, "c": 12.839}, "sites": [["In", "4c", 0.0711, 0.25, 0.0955], ["In", "4c", 0.1247, 0.25, 0.6371], ["Ge", "4c", 0.3189, 0.25, 0.8662], ["S", "4c", 0.0889, 0.25, 0.4478], ["S", "4c", 0.265, 0.25, 0.1877], ["S", "4c", 0.3803, 0.25, 0.4741], ["S", "4c", 0.4673, 0.25, 0.7421]], "relaxed_in": "r²SCAN", "starting_structure": "a guess, made by putting other elements into another crystal's structure, and relaxing or resizing it with learned potentials"}, "ground_state": {"method": "r²SCAN", "program": "dft", "energy_above_hull_meV_per_atom": 43, "band_gap_eV": 0.91, "magnetic_order": "none"}, "notes_on_the_results": {"notes": ["With 2% less and more volume (steps of 0.02 in ln V), and the shape and atoms relaxed, the pressure changes by +0.90 and −0.82 GPa, which is a bulk modulus of 42.9 GPa. Each 1% of volume changes a by 0.56%, b by 0.20% and c by 0.24%.", "The r²SCAN gap changes by +87 meV when squeezed and by −77 meV when stretched, so dE/d ln V is −4.09 eV and dE/dP is 95.4 meV per GPa.", "The gap stays direct, so the least direct gap has nearly the same slope.", "The remaining notes are on the crystal's structure and ground state.", "At its size, the gap in r²SCAN is typically 20 to 40% too narrow, by our tests, and can be under half the real one."]}, "run_times": {"this_property": ["r²SCAN relaxation in a fixed cell, 6 runs (28 atoms, 56 k-points): from 26 s (3 steps) to 57 s (5 steps) on 16 vCPUs (AMD EPYC), summing to 4.0 min.", "r²SCAN single point with band energies, 3 runs (28 atoms, bands at 14 k-points): from 17 s to 18 s (both of those: 40 k-points) on 16 vCPUs (AMD EPYC), summing to 52 s.", "Together these used 79 vCPU-minutes."]}}